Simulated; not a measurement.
{"formula": "KCdRuCl6", "space_group": "P312", "property": "electric field gradients and quadrupole couplings", "method": {"name": "r²SCAN+rVV10", "program": "dft", "known_error": "In our tests on 74 crystals, none a known magnet or with a U, 83 quadrupole couplings lay typically 10% from the measured ones, but small ones can be far off, and in four salts with nearly degenerate d orbitals Fe's Mössbauer splittings were mostly 1.6 to 3 times too large."}, "notes": ["The gradients are for atoms at rest. Vzz is the tensor's principal value of largest size. A coupling is the size of eQVzz/h, for the isotope's tabulated quadrupole moment Q (Stone, IAEA, INDC(NDS)-0833, 2021).", "The gradients are those of the magnetic state, whose order, uneven filling of the orbitals or slight distortion can give a site a gradient or an asymmetry that the structure's symmetry forbids. Where it makes a site's atoms differ, the largest is given. An NQR line leaves out the hyperfine field of that order, which would split it.", "The remaining notes are on the crystal's structure and ground state.", "Without a U, the gap in r²SCAN+rVV10 of a compound with moments on an open d shell can be several times too narrow.", "r²SCAN+rVV10 can choose the wrong magnetic order, or give one to a crystal that really has none."], "caution": "Some of these results are doubtful; see the notes after them.", "structure": {"cell": {"a": 6.523, "c": 6.643}, "sites": [["K", "1a", 0, 0, 0], ["Cd", "1d", "1/3", "2/3", 0.5], ["Ru", "1f", "2/3", "1/3", 0.5], ["Cl", "6l", 0.3751, 0.0302, 0.2952]], "relaxed_in": "r²SCAN+rVV10", "starting_structure": "a calculated one from the Alexandria database"}, "values": {"sites": {"K": {"Vzz_1e21_V_per_m2": -1.21, "asymmetry": 0.0, "isotope": "39K", "quadrupole_coupling_size_MHz": 1.77, "highest_NQR_line_MHz": 0.884}, "Cd": {"Vzz_1e21_V_per_m2": 3.34, "asymmetry": 0.0}, "Ru": {"Vzz_1e21_V_per_m2": 18.6, "asymmetry": 0.05, "isotope": "101Ru", "quadrupole_coupling_size_MHz": 206, "highest_NQR_line_MHz": 61.9}, "Cl": {"Vzz_1e21_V_per_m2": 13.4, "asymmetry": 0.83, "Vzz_axis": "towards a neighbouring Ru", "isotope": "35Cl", "quadrupole_coupling_size_MHz": 26.6, "highest_NQR_line_MHz": 14.7}}}, "ground_state": {"method": "r²SCAN+rVV10", "program": "dft", "energy_above_hull_meV_per_atom": 36, "magnetic_order": "antiferromagnetic"}, "notes_on_the_results": {"notes": ["By Löwdin's projections, Cl's p orbital along the axis of Vzz holds 1.68 electrons, and the two across it 1.92 each on average. These counts move charge from anions to cations, so they compare only between sites with like neighbours, and to about 0.03 electron. In our tests such counts followed large changes of a gradient, but not always those of about 10%.", "Where the asymmetry is near 1, Vzz's sign and axis say little.", "The remaining notes are on the crystal's structure and ground state.", "The ground state leaves out spin–orbit coupling, which is strong on Ru, and can change or remove the moments, and with them the order and any gap."]}, "run_times": {"this_property": ["r²SCAN+rVV10 single point with electric field gradients (18 atoms, 96 k-points, spin-polarised): 84 s on 16 vCPUs (Intel Xeon).", "r²SCAN+rVV10 single point (18 atoms, 96 k-points, spin-polarised): 87 s on 16 vCPUs (Intel Xeon).", "Together these used 46 vCPU-minutes."]}}